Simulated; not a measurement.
{"formula": "Zn(HSO4)2", "space_group": "P2_1/c", "property": "infrared spectrum", "method": {"name": "r²SCAN, from the harmonic vibrations at Γ and the Born charges", "program": "dft", "known_error": "In our tests of r²SCAN on 200 measured infrared and Raman lines of 41 crystals, half of the frequencies were within 1.6% and nine in ten within 7%, soft ones worst, but no intensity was compared with a measurement."}, "notes": ["By symmetry, the optical modes are 18Ag + 18Bg, seen in Raman spectra alone; and 20Au + 19Bu, seen in infrared spectra alone.", "Only a few kinds of bond are examined in naming a mode's motion, so it may also stretch others.", "The lines are at their harmonic, transverse frequencies. Stability away from Γ wasn't calculated. Intensities are areas, averaged over directions and for a mole of the formula as it's written. A relative one has the largest as 100, and is null where symmetry forbids the line. Brackets give the direction of the field that is absorbed. Only the main shares of the kinetic energy are given.", "Harmonic stretches of bonds to H lie several per cent above the real ones.", "The remaining notes are on the crystal's structure and ground state.", "The gap in r²SCAN is typically 20 to 30% too narrow, by our tests."], "values": {"infrared_active_lines": 39, "strongest_line_cm-1": 3184, "its_intensity_km_per_mol": 3304, "total_intensity_km_per_mol": 11251, "highest_polar_longitudinal_frequency_cm-1": 3272, "lines": [{"frequency_cm-1": 57, "symmetry": "Ag", "relative_intensity": null, "raman_active": true, "kinetic_energy": "O 69%, S 30%", "motion": "shifts HSO₄ groups"}, {"frequency_cm-1": 61, "symmetry": "Au (∥ b)", "relative_intensity": 0, "raman_active": false, "kinetic_energy": "O 69%, S 16%"}, {"frequency_cm-1": 91, "symmetry": "Bg", "relative_intensity": null, "raman_active": true, "kinetic_energy": "O 89%", "motion": "turns HSO₄ groups"}, {"frequency_cm-1": 93, "symmetry": "Ag", "relative_intensity": null, "raman_active": true, "kinetic_energy": "O 77%, S 21%", "motion": "shifts HSO₄ groups"}, {"frequency_cm-1": 96, "symmetry": "Bu (⊥ b)", "relative_intensity": 0, "raman_active": false, "kinetic_energy": "O 86%", "motion": "turns HSO₄ groups"}, {"frequency_cm-1": 104, "symmetry": "Au (∥ b)", "relative_intensity": 0, "raman_active": false, "kinetic_energy": "O 53%, Zn 41%"}, {"frequency_cm-1": 120, "symmetry": "Bg", "relative_intensity": null, "raman_active": true, "kinetic_energy": "O 77%, S 23%", "motion": "shifts HSO₄ groups"}, {"frequency_cm-1": 121, "symmetry": "Au (∥ b)", "relative_intensity": 1, "raman_active": false, "kinetic_energy": "O 45%, Zn 40%, S 16%"}, {"frequency_cm-1": 125, "symmetry": "Au (∥ b)", "relative_intensity": 0, "raman_active": false, "kinetic_energy": "O 58%, Zn 38%"}, {"frequency_cm-1": 134, "symmetry": "Bu (⊥ b)", "relative_intensity": 0, "raman_active": false, "kinetic_energy": "Zn 60%, O 32%"}, {"frequency_cm-1": 137, "symmetry": "Bg", "relative_intensity": null, "raman_active": true, "kinetic_energy": "O 71%, S 28%", "motion": "shifts HSO₄ groups"}, {"frequency_cm-1": 144, "symmetry": "Bu (⊥ b)", "relative_intensity": 0, "raman_active": false, "kinetic_energy": "O 44%, Zn 42%"}, {"frequency_cm-1": 147, "symmetry": "Ag", "relative_intensity": null, "raman_active": true, "kinetic_energy": "O 70%, S 27%", "motion": "shifts HSO₄ groups"}, {"frequency_cm-1": 156, "symmetry": "Ag", "relative_intensity": null, "raman_active": true, "kinetic_energy": "O 91%", "motion": "turns HSO₄ groups"}, {"frequency_cm-1": 164, "symmetry": "Bu (⊥ b)", "relative_intensity": 3, "raman_active": false, "kinetic_energy": "O 55%, Zn 41%"}, {"frequency_cm-1": 165, "symmetry": "Au (∥ b)", "relative_intensity": 0, "raman_active": false, "kinetic_energy": "O 55%, Zn 29%, S 15%"}, {"frequency_cm-1": 168, "symmetry": "Bg", "relative_intensity": null, "raman_active": true, "kinetic_energy": "O 94%", "motion": "turns HSO₄ groups"}, {"frequency_cm-1": 184, "symmetry": "Au (∥ b)", "relative_intensity": 2, "raman_active": false, "kinetic_energy": "O 49%, Zn 45%"}, {"frequency_cm-1": 195, "symmetry": "Ag", "relative_intensity": null, "raman_active": true, "kinetic_energy": "O 93%", "motion": "turns HSO₄ groups"}, {"frequency_cm-1": 205, "symmetry": "Bu (⊥ b)", "relative_intensity": 2, "raman_active": false, "kinetic_energy": "O 51%, Zn 42%"}, {"frequency_cm-1": 220, "symmetry": "Ag", "relative_intensity": null, "raman_active": true, "kinetic_energy": "O 95%", "motion": "turns HSO₄ groups"}, {"frequency_cm-1": 230, "symmetry": "Bg", "relative_intensity": null, "raman_active": true, "kinetic_energy": "O 79%, S 17%", "motion": "shifts HSO₄ groups"}, {"frequency_cm-1": 234, "symmetry": "Bu (⊥ b)", "relative_intensity": 2, "raman_active": false, "kinetic_energy": "O 67%, Zn 21%"}, {"frequency_cm-1": 239, "symmetry": "Au (∥ b)", "relative_intensity": 0, "raman_active": false, "kinetic_energy": "O 69%, Zn 24%"}, {"frequency_cm-1": 254, "symmetry": "Au (∥ b)", "relative_intensity": 3, "raman_active": false, "kinetic_energy": "O 51%, Zn 39%", "motion": "stretches Zn–O"}, {"frequency_cm-1": 284, "symmetry": "Bg", "relative_intensity": null, "raman_active": true, "kinetic_energy": "O 82%, S 17%", "motion": "turns HSO₄ groups"}, {"frequency_cm-1": 287, "symmetry": "Bu (⊥ b)", "relative_intensity": 4, "raman_active": false, "kinetic_energy": "O 67%, Zn 27%", "motion": "turns HSO₄ groups"}, {"frequency_cm-1": 398, "symmetry": "Ag", "relative_intensity": null, "raman_active": true, "kinetic_energy": "O 87%", "motion": "bends HSO₄ groups"}, {"frequency_cm-1": 409, "symmetry": "Au (∥ b)", "relative_intensity": 0, "raman_active": false, "kinetic_energy": "O 91%", "motion": "bends HSO₄ groups"}, {"frequency_cm-1": 417, "symmetry": "Bg", "relative_intensity": null, "raman_active": true, "kinetic_energy": "O 87%", "motion": "bends HSO₄ groups"}, {"frequency_cm-1": 424, "symmetry": "Bu (⊥ b)", "relative_intensity": 0, "raman_active": false, "kinetic_energy": "O 87%", "motion": "bends HSO₄ groups"}, {"frequency_cm-1": 425, "symmetry": "Bg", "relative_intensity": null, "raman_active": true, "kinetic_energy": "O 97%", "motion": "bends HSO₄ groups"}, {"frequency_cm-1": 428, "symmetry": "Au (∥ b)", "relative_intensity": 2, "raman_active": false, "kinetic_energy": "O 92%", "motion": "bends HSO₄ groups"}, {"frequency_cm-1": 429, "symmetry": "Bu (⊥ b)", "relative_intensity": 0, "raman_active": false, "kinetic_energy": "O 98%", "motion": "bends HSO₄ groups"}, {"frequency_cm-1": 446, "symmetry": "Ag", "relative_intensity": null, "raman_active": true, "kinetic_energy": "O 96%", "motion": "bends HSO₄ groups"}, {"frequency_cm-1": 560, "symmetry": "Ag", "relative_intensity": null, "raman_active": true, "kinetic_energy": "O 73%, S 21%", "motion": "bends HSO₄ groups"}, {"frequency_cm-1": 560, "symmetry": "Au (∥ b)", "relative_intensity": 0, "raman_active": false, "kinetic_energy": "O 64%, H 20%, S 16%", "motion": "bends HSO₄ groups"}, {"frequency_cm-1": 560, "symmetry": "Bu (⊥ b)", "relative_intensity": 0, "raman_active": false, "kinetic_energy": "O 66%, S 28%", "motion": "bends HSO₄ groups"}, {"frequency_cm-1": 567, "symmetry": "Bu (⊥ b)", "relative_intensity": 8, "raman_active": false, "kinetic_energy": "O 74%, S 19%", "motion": "bends HSO₄ groups"}, {"frequency_cm-1": 568, "symmetry": "Au (∥ b)", "relative_intensity": 2, "raman_active": false, "kinetic_energy": "O 72%, S 22%", "motion": "bends HSO₄ groups"}, {"frequency_cm-1": 570, "symmetry": "Ag", "relative_intensity": null, "raman_active": true, "kinetic_energy": "O 75%, S 20%", "motion": "bends HSO₄ groups"}, {"frequency_cm-1": 573, "symmetry": "Bg", "relative_intensity": null, "raman_active": true, "kinetic_energy": "O 78%, S 19%", "motion": "bends HSO₄ groups"}, {"frequency_cm-1": 577, "symmetry": "Bg", "relative_intensity": null, "raman_active": true, "kinetic_energy": "O 74%, S 25%", "motion": "bends HSO₄ groups"}, {"frequency_cm-1": 600, "symmetry": "Bg", "relative_intensity": null, "raman_active": true, "kinetic_energy": "O 69%, H 19%", "motion": "bends HSO₄ groups"}, {"frequency_cm-1": 606, "symmetry": "Bu (⊥ b)", "relative_intensity": 2, "raman_active": false, "kinetic_energy": "O 61%, H 20%, S 18%", "motion": "bends HSO₄ groups"}, {"frequency_cm-1": 610, "symmetry": "Ag", "relative_intensity": null, "raman_active": true, "kinetic_energy": "O 76%, S 22%", "motion": "bends HSO₄ groups"}, {"frequency_cm-1": 615, "symmetry": "Au (∥ b)", "relative_intensity": 0, "raman_active": false, "kinetic_energy": "O 60%, H 24%, S 16%", "motion": "bends HSO₄ groups"}, {"frequency_cm-1": 638, "symmetry": "Au (∥ b)", "relative_intensity": 1, "raman_active": false, "kinetic_energy": "H 46%, O 43%", "motion": "bends HSO₄ groups"}, {"frequency_cm-1": 641, "symmetry": "Ag", "relative_intensity": null, "raman_active": true, "kinetic_energy": "H 78%, O 17%", "motion": "bends HSO₄ groups"}, {"frequency_cm-1": 645, "symmetry": "Bu (⊥ b)", "relative_intensity": 9, "raman_active": false, "kinetic_energy": "H 65%, O 28%", "motion": "bends HSO₄ groups"}, {"frequency_cm-1": 666, "symmetry": "Bg", "relative_intensity": null, "raman_active": true, "kinetic_energy": "H 72%, O 25%", "motion": "bends HSO₄ groups"}, {"frequency_cm-1": 888, "symmetry": "Bu (⊥ b)", "relative_intensity": 13, "raman_active": false, "kinetic_energy": "O 72%, S 28%", "motion": "stretches S–O"}, {"frequency_cm-1": 899, "symmetry": "Au (∥ b)", "relative_intensity": 8, "raman_active": false, "kinetic_energy": "O 70%, S 30%", "motion": "stretches S–O"}, {"frequency_cm-1": 900, "symmetry": "Ag", "relative_intensity": null, "raman_active": true, "kinetic_energy": "O 71%, S 28%", "motion": "stretches S–O"}, {"frequency_cm-1": 919, "symmetry": "Bg", "relative_intensity": null, "raman_active": true, "kinetic_energy": "O 77%, S 22%", "motion": "stretches S–O"}, {"frequency_cm-1": 1056, "symmetry": "Au (∥ b)", "relative_intensity": 20, "raman_active": false, "kinetic_energy": "O 83%, S 16%", "motion": "stretches S–O symmetrically"}, {"frequency_cm-1": 1067, "symmetry": "Ag", "relative_intensity": null, "raman_active": true, "kinetic_energy": "O 80%, S 19%", "motion": "stretches S–O"}, {"frequency_cm-1": 1073, "symmetry": "Bu (⊥ b)", "relative_intensity": 9, "raman_active": false, "kinetic_energy": "O 82%, S 16%", "motion": "stretches S–O symmetrically"}, {"frequency_cm-1": 1098, "symmetry": "Bg", "relative_intensity": null, "raman_active": true, "kinetic_energy": "O 74%, S 26%", "motion": "stretches S–O symmetrically"}, {"frequency_cm-1": 1135, "symmetry": "Bu (⊥ b)", "relative_intensity": 12, "raman_active": false, "kinetic_energy": "O 54%, S 29%, H 16%", "motion": "stretches S–O antisymmetrically"}, {"frequency_cm-1": 1157, "symmetry": "Ag", "relative_intensity": null, "raman_active": true, "kinetic_energy": "O 58%, S 39%", "motion": "stretches S–O antisymmetrically"}, {"frequency_cm-1": 1175, "symmetry": "Bg", "relative_intensity": null, "raman_active": true, "kinetic_energy": "O 52%, S 36%", "motion": "stretches S–O antisymmetrically"}, {"frequency_cm-1": 1178, "symmetry": "Ag", "relative_intensity": null, "raman_active": true, "kinetic_energy": "O 56%, S 43%", "motion": "stretches S–O antisymmetrically"}, {"frequency_cm-1": 1183, "symmetry": "Au (∥ b)", "relative_intensity": 37, "raman_active": false, "kinetic_energy": "O 56%, S 43%", "motion": "stretches S–O antisymmetrically"}, {"frequency_cm-1": 1205, "symmetry": "Bu (⊥ b)", "relative_intensity": 49, "raman_active": false, "kinetic_energy": "O 57%, S 43%", "motion": "stretches S–O antisymmetrically"}, {"frequency_cm-1": 1215, "symmetry": "Au (∥ b)", "relative_intensity": 0, "raman_active": false, "kinetic_energy": "O 55%, S 43%", "motion": "stretches S–O antisymmetrically"}, {"frequency_cm-1": 1229, "symmetry": "Bg", "relative_intensity": null, "raman_active": true, "kinetic_energy": "O 48%, S 31%, H 21%", "motion": "stretches S–O antisymmetrically"}, {"frequency_cm-1": 1272, "symmetry": "Au (∥ b)", "relative_intensity": 1, "raman_active": false, "kinetic_energy": "H 88%", "motion": "bends HSO₄ groups"}, {"frequency_cm-1": 1301, "symmetry": "Ag", "relative_intensity": null, "raman_active": true, "kinetic_energy": "H 87%", "motion": "bends HSO₄ groups"}, {"frequency_cm-1": 1317, "symmetry": "Bu (⊥ b)", "relative_intensity": 20, "raman_active": false, "kinetic_energy": "H 73%", "motion": "bends HSO₄ groups"}, {"frequency_cm-1": 1360, "symmetry": "Bg", "relative_intensity": null, "raman_active": true, "kinetic_energy": "H 58%, S 21%, O 21%", "motion": "bends HSO₄ groups"}, {"frequency_cm-1": 3181, "symmetry": "Ag", "relative_intensity": null, "raman_active": true, "kinetic_energy": "H 94%", "motion": "stretches O–H"}, {"frequency_cm-1": 3184, "symmetry": "Au (∥ b)", "relative_intensity": 100, "raman_active": false, "kinetic_energy": "H 94%", "motion": "stretches O–H"}, {"frequency_cm-1": 3226, "symmetry": "Bg", "relative_intensity": null, "raman_active": true, "kinetic_energy": "H 94%", "motion": "stretches O–H"}, {"frequency_cm-1": 3254, "symmetry": "Bu (⊥ b)", "relative_intensity": 25, "raman_active": false, "kinetic_energy": "H 94%", "motion": "stretches O–H"}]}, "structure": {"cell": {"a": 4.888, "b": 8.324, "c": 8.061, "beta": 117.83}, "sites": [["Zn", "2a", 0, 0, 0], ["H", "4e", 0.4257, 0.018, 0.6481], ["S", "4e", 0.3296, 0.6785, 0.2778], ["O", "4e", 0.0664, 0.6278, 0.3027], ["O", "4e", 0.3029, 0.6522, 0.7208], ["O", "4e", 0.3175, 0.5869, 0.1063], ["O", "4e", 0.3737, 0.1469, 0.0585]], "relaxed_in": "r²SCAN", "starting_structure": "a calculated one from the Materials Project"}, "ground_state": {"method": "r²SCAN", "program": "dft", "energy_above_hull_meV_per_atom": 0, "magnetic_order": "none"}, "notes_on_the_results": {"notes": ["The Born charges, as means over directions and each element's atoms, are 2.58 for Zn, 0.72 for H, 3.64 for S and −1.41 for O. A line's dipole needn't follow from the mean Born charges, since their principal values run from 0.33 to 1.46 for H and from −2.82 to −0.70 for O."]}, "run_times": {"this_property": ["r²SCAN DFPT Γ-point phonons, permittivity and Born charges with their ground state (26 atoms, 36 k-points, further k-points of its own for the field's response): 44 s on 16 vCPUs (AMD EPYC)."]}}